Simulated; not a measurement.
{"formula": "La2InTe", "space_group": "Pmmm", "property": "electric field gradients and quadrupole couplings", "method": {"name": "r²SCAN+rVV10", "program": "dft", "known_error": "In our tests on 74 crystals, 83 quadrupole couplings of various elements lay typically 10% from the measured ones, and within 25% four times in five, though small ones can be far off."}, "notes": ["The gradients are for atoms at rest. Vzz is the tensor's principal value of largest size. A coupling is the size of eQVzz/h, for the isotope's tabulated quadrupole moment Q (Stone, IAEA, INDC(NDS)-0833, 2021). A site's number counts its element's sites in the structure's order.", "Spin–orbit coupling is left out, which can move the gradients at and beside In and Te. In our tests it moved some heavy elements' by next to nothing, and Bi's in Bi₂Se₃ by over half."], "caution": "Some of these results are doubtful; see the notes after them.", "values": {"sites": {"La1": {"Vzz_1e21_V_per_m2": -4.38, "asymmetry": 0.72, "isotope": "139La", "quadrupole_coupling_size_MHz": 21.8, "highest_NQR_line_MHz": 4.42}, "La2": {"Vzz_1e21_V_per_m2": 1.55, "asymmetry": 0.32, "isotope": "139La", "quadrupole_coupling_size_MHz": 7.72, "highest_NQR_line_MHz": 1.64}, "In": {"Vzz_1e21_V_per_m2": 12.0, "asymmetry": 0.2, "Vzz_axis": "along a", "isotope": "115In", "quadrupole_coupling_size_MHz": 223, "highest_NQR_line_MHz": 37.1}, "Te": {"Vzz_1e21_V_per_m2": 3.68, "asymmetry": 0.34}}}, "structure": {"cell": {"a": 4.402, "b": 4.8, "c": 6.513}, "sites": [["La", "1a", 0, 0, 0], ["La", "1h", 0.5, 0.5, 0.5], ["In", "1c", 0, 0, 0.5], ["Te", "1f", 0.5, 0.5, 0]], "relaxed_in": "r²SCAN+rVV10", "starting_structure": "a calculated one from the Alexandria database"}, "ground_state": {"method": "r²SCAN+rVV10", "program": "dft", "energy_above_hull_meV_per_atom": 102, "magnetic_order": "none"}, "notes_on_the_results": {"notes": ["By Löwdin's projections, In's p orbital along the axis of Vzz holds 0.69 electrons, and the two across it 0.83 each on average. These counts move charge from anions to cations, so they compare only between sites with like neighbours, and to about 0.03 electron. In our tests an imbalance of under 0.2 electron followed the gradient poorly.", "At La1, La2 and Te, a coarser mesh of k-points may change the gradient by up to a quarter, or by 0.04 × 10²¹ V/m² where it is small.", "The remaining notes are on the crystal's structure and ground state.", "Another structure of this formula, one from Alexandria in space group Cmcm, lies 93 meV per atom below the crystal."]}, "run_times": {"this_property": ["r²SCAN+rVV10 single point with electric field gradients, 2 runs (4 atoms): 26 s (2,808 k-points) and 57 s (7,344 k-points) on 16 vCPUs (Intel Xeon).", "r²SCAN+rVV10 single point (4 atoms, 1,540 k-points): 15 s on 16 vCPUs (Intel Xeon).", "Together these used 26 vCPU-minutes."]}}